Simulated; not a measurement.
{"formula": "Ca2CoSn2", "space_group": "C2/m", "property": "Mössbauer parameters", "of": {"nucleus": "119Sn"}, "method": {"name": "r²SCAN", "program": "dft", "known_error": "In our tests its isomer shifts missed 27 measured ones by 0.12 mm/s on average, and its splittings were typically a quarter off, and too large for tin(II)."}, "notes": ["The parameters are for atoms at rest. Velocities are for the γ ray of 23.87 keV. The splitting has the sign of eQVzz, for the excited level's tabulated quadrupole moment Q of −132 mb (Stone, IAEA, INDC(NDS)-0833, 2021). A site's number counts its element's sites in the structure's order.", "The hyperfine field rests on the calculated magnetic order, leaves out its orbital and dipolar parts, and isn't given as a value. At Sb in Pd₂MnSb it was 15% too large (Phys. Rev. C 13, OSTI 7362589).", "The isomer shift is against CaSnO₃ or SnO₂, from the density at the nucleus by a straight line that is fitted to the measured shifts of 27 sites. How well it ranks similar crystals hasn't been tested.", "Spin–orbit coupling is left out, which can move the gradients at and beside Sn. In our tests it moved some heavy elements' by next to nothing, and Bi's in Bi₂Se₃ by over half.", "The gradients are those of the magnetic state, whose order, uneven filling of the orbitals or slight distortion can give a site a gradient or an asymmetry that the structure's symmetry forbids.", "The remaining notes are on the crystal's structure and ground state.", "r²SCAN puts the magnetic metals Cr, Fe and Co too low in energy beside many of their compounds, so one that has been made can seem unstable, most of all where that element is among its competing phases.", "A non-collinear magnetic order, of which none was calculated, may be lower.", "r²SCAN can give a metal moments that are too large, or that the real one lacks, and can choose the wrong order."], "caution": "The crystal's structure or ground state is in some doubt; see the notes after the results.", "structure": {"cell": {"a": 11.312, "b": 4.62, "c": 11.107, "beta": 118.91}, "sites": [["Ca", "4i", -0.0094, 0, 0.1647], ["Ca", "4i", 0.1846, 0, 0.6036], ["Co", "4i", 0.2802, 0, 0.1333], ["Sn", "4i", 0.345, 0, 0.9319], ["Sn", "4i", 0.4885, 0, 0.6279]], "relaxed_in": "r²SCAN", "starting_structure": "a calculated one from the Alexandria database"}, "values": {"sites": {"Sn1": {"isomer_shift_mm_per_s": 1.88, "quadrupole_splitting_mm_per_s": -1.24, "Vzz_1e21_V_per_m2": 14.2, "asymmetry": 0.57, "Vzz_axis": "at 66° to its shortest bond (to Co)", "contact_hyperfine_field_T": null}, "Sn2": {"isomer_shift_mm_per_s": 1.91, "quadrupole_splitting_mm_per_s": -1.3, "Vzz_1e21_V_per_m2": 15.7, "asymmetry": 0.06, "Vzz_axis": "towards a neighbouring Sn", "contact_hyperfine_field_T": null}}, "mean_isomer_shift_mm_per_s": 1.89}, "ground_state": {"method": "r²SCAN", "program": "dft", "energy_above_hull_meV_per_atom": 129, "magnetic_order": "antiferromagnetic"}, "notes_on_the_results": {"notes": ["At Sn1 the calculation gives a contact hyperfine field of size 4.1 T.", "At Sn2 the calculation gives a contact hyperfine field of size 2.0 T.", "By Löwdin's projections, Sn1's valence shell holds 1.47 s and 3.24 p electrons, of which the p orbital along the axis of Vzz holds 0.93 electrons, and the two across it 1.16 each on average; Sn2's valence shell holds 1.44 s and 3.37 p electrons, of which the p orbital along the axis of Vzz holds 0.92 electrons, and the two across it 1.22 each on average. These counts move charge from anions to cations, so they compare only between sites with like neighbours, and to about 0.03 electron. In our tests such counts followed large changes of a gradient, but not always those of about 10%. In a few test crystals an s electron was worth about +3.6 mm/s of shift, and a p electron −0.4.", "The remaining notes are on the crystal's structure and ground state.", "In its magnetic order, a distortion strains the crystal by up to 0.3% and shifts atoms by up to 0.02 Å, which is averaged out in the structure that is given."]}, "run_times": {"this_property": ["r²SCAN single point with electric field gradients, with its SCF unconverged (20 atoms, 396 k-points, spin-polarised): 16 min on 16 vCPUs (AMD EPYC).", "r²SCAN single point with electric field gradients, 2 runs (20 atoms, spin-polarised): 27 min (192 k-points) and 1.7 h (396 k-points) on 32 vCPUs (Intel Xeon).", "r²SCAN single point (20 atoms, 256 k-points, spin-polarised): 25 min on 16 vCPUs (Intel Xeon).", "Together these used 79 vCPU-hours."]}}